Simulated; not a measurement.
{"formula": "LuHCl2", "space_group": "P6_3/mmc", "property": "spin–orbit splittings at the band edges", "method": {"name": "r²SCAN with spin–orbit coupling", "program": "dft", "known_error": "In our tests on 11 semiconductors with no atom heavier than tellurium, r²SCAN's split-off energies were typically 5% under the measured ones (in Carrier and Wei, arXiv:cond-mat/0403409), while its gaps are usually too narrow, and its spin splittings have had only one test against measurement (Sakano et al., arXiv:1205.3005)."}, "notes": ["The bands, and so the gap, were made self-consistent with spin–orbit coupling, with no atom moved.", "The crystal has an inversion, which with time reversal keeps every level twofold, so no band's spins are split.", "The remaining notes are on the crystal's structure and ground state.", "The gap of a halide in r²SCAN+rVV10 is typically 25 to 35% too narrow, by our tests."], "structure": {"cell": {"a": 3.615, "c": 12.968}, "sites": [["Lu", "2b", 0, 0, 0.25], ["H", "2c", "1/3", "2/3", 0.25], ["Cl", "4f", "1/3", "2/3", 0.6158]], "relaxed_in": "r²SCAN+rVV10", "starting_structure": "a calculated one from the Alexandria database"}, "values": {"r²SCAN_gap_without_the_coupling_eV": 4.64, "r²SCAN_gap_with_the_coupling_eV": 4.61, "valence_top_at": "Γ", "conduction_bottom_at": "Γ", "valence_spin_splitting_meV": 0, "valence_spin_splitting_coefficient_α_eV_Å": 0, "conduction_spin_splitting_meV": 0, "conduction_spin_splitting_coefficient_α_eV_Å": 0}, "ground_state": {"method": "r²SCAN+rVV10", "program": "dft", "energy_above_hull_meV_per_atom": 0, "magnetic_order": "none"}, "notes_on_the_results": {"notes": ["Without the coupling, neither edge is a threefold level that lies clear of the other bands, so no split-off energy is given."]}, "run_times": {"this_property": ["r²SCAN single point, 2 runs (8 atoms): 6 s (98 k-points) and 13 s (300 k-points) on 4 vCPUs (Intel Xeon).", "r²SCAN single point with band energies, 2 runs (8 atoms, 98 k-points): 11 s (bands at 13 k-points) and 15 s (bands at 57 k-points) on 4 vCPUs (Intel Xeon).", "r²SCAN+SOC single point with band energies (8 atoms, 98 k-points, with a search for the band edges over many further k-points): 10 s on 16 vCPUs (Intel Xeon).", "Together these used 5.7 vCPU-minutes."]}}